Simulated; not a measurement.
{"formula": "Zr4Co2AsP", "space_group": "Pm", "property": "orbital make-up of the electronic states", "method": {"name": "r²SCAN, with Löwdin's projections of the states", "program": "our DFT code", "known_error": "In our tests on 61 crystals, our DFT code and VASP agreed within 0.05 eV on a centre and 1 point on a share nine times in ten, but another choice of orbitals often changes a share by 10 to 60% of itself, and typically moves a centre by 0.1 eV, or by 0.3 for an early metal's d and 0.7 for a metal's p."}, "notes": ["Our DFT code projects the states on free atoms' orbitals, made orthogonal by Löwdin's method, and our own script averages over energy, so counts and shares are approximate.", "A shell's centre is the mean energy of the middle 80% of its filled states, over all its element's atoms, and its marks are the means around their 10% and 90% points. Its count includes its share of the bonds, so a formally empty shell has one too.", "Energies are from the Fermi level, and states are counted down to −12 eV, or −17 for Zr 4d, As 4s, As 4p and P 3p. A shell may have gaps between its marks, so its centre is a mean and needn't be a level. Weight in a distant band can pull a mark far out, and the centre too.", "Densities of states are of both spins, and are converged to about 5%, except beside narrow peaks and in dips. Those at the Fermi level are averaged over about 0.1 eV, so beside a steep edge they take in its tail.", "The rest of the states lies in shells that aren't named, such as most elements' outer s, or in no orbital, as between the atoms. Most metals' empty p shells aren't projected on, so their neighbours' counts and shares take in part of that weight.", "The remaining notes are on the crystal's structure and ground state.", "r²SCAN puts the magnetic metals Cr, Fe and Co too low in energy beside many of their compounds, so one that has been made can seem unstable, most of all where that element is among its competing phases.", "r²SCAN can give a metal moments that are too large, or that the real one lacks, and can choose the wrong order."], "structure": {"cell": {"a": 5.295, "b": 3.67, "c": 7.532, "beta": 109.87}, "sites": [["Zr", "1a", 0, 0, 0], ["Zr", "1a", 0.4805, 0, 0.4915], ["Zr", "1b", 0.0789, 0.5, 0.656], ["Zr", "1b", 0.5432, 0.5, 0.1245], ["Co", "1a", 0.4184, 0, 0.8546], ["Co", "1b", 0.1504, 0.5, 0.2745], ["As", "1a", 0.9112, 0, 0.3579], ["P", "1b", 0.6378, 0.5, 0.7789]], "relaxed_in": "r²SCAN", "starting_structure": "a calculated one from the Open Quantum Materials Database"}, "values": {"filled_shells": {"Zr 4d": {"electrons_per_atom": 3.1, "centre_eV": -2.08, "lower_mark_eV": -5.6, "upper_mark_eV": -0.4}, "Co 3d": {"electrons_per_atom": 7.8, "centre_eV": -1.96, "lower_mark_eV": -3.5, "upper_mark_eV": -0.8}, "As 4s": {"electrons_per_atom": 1.5, "centre_eV": -11.98, "lower_mark_eV": -12.4, "upper_mark_eV": -8.5}, "As 4p": {"electrons_per_atom": 3.8, "centre_eV": -4.09, "lower_mark_eV": -5.7, "upper_mark_eV": -1.3}, "P 3p": {"electrons_per_atom": 3.8, "centre_eV": -4.23, "lower_mark_eV": -5.7, "upper_mark_eV": -1.4}}, "states_at_the_fermi_level_per_eV_per_atom": 0.65, "mean_states_per_eV_per_atom_in_ranges_from_the_fermi_level": {"−1.5 to 0 eV": 1.01, "−0.3 to 0 eV": 0.77, "0 to 0.3 eV": 0.56, "0 to 1.5 eV": 0.6}, "shares_at_the_fermi_level_percent": {"Zr 4d": 56, "Co 3d": 27, "As 4p": 3, "P 3p": 3, "the rest": 11}, "states_at_the_fermi_level_per_eV_per_atom_of_its_element": {"Zr 4d": 0.72, "Co 3d": 0.71, "As 4s": 0.012, "As 4p": 0.16, "P 3p": 0.14}}, "ground_state": {"method": "r²SCAN", "program": "our DFT code", "energy_above_hull_meV_per_atom": 25, "magnetic_order": "antiferromagnetic"}, "notes_on_the_results": {"notes": ["Within 1.5 eV of the Fermi level the density of states, per eV and atom and averaged over about 0.1 eV, is highest (1.50) at the lower end of that range. Within 1.5 eV of the Fermi level it is lowest (0.50) at +1.15 eV."]}, "run_times": {"this_property": ["Our DFT code, r²SCAN single point with density of states (16 atoms, 180 k-points, 1,210-point k-mesh for the density of states, spin-polarised): 5.8 min on 16 vCPUs (AMD EPYC)."]}}